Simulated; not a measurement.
{"formula": "La2Pt4ZnGa3", "space_group": "P-4m2", "property": "orbital make-up of the electronic states", "method": {"name": "r²SCAN, with Löwdin's projections of the states", "program": "our DFT code", "known_error": "In our tests on 61 crystals, our DFT code and VASP agreed within 0.05 eV on a centre and 1 point on a share nine times in ten, but another choice of orbitals often changes a share by 10 to 60% of itself, and typically moves a centre by 0.1 eV, or by 0.3 for an early metal's d and 0.7 for a metal's p."}, "notes": ["Our DFT code projects the states on free atoms' orbitals, made orthogonal by Löwdin's method, and our own script averages over energy, so counts and shares are approximate.", "A shell's centre is the mean energy of the middle 80% of its filled states, over all its element's atoms, and its marks are the means around their 10% and 90% points. Its count includes its share of the bonds, so a formally empty shell has one too.", "In our tests against measurement (in arXiv:1505.05245 and arXiv:2007.11150), r²SCAN put the d states of Zn and Cd 1.6 to 3.2 eV too high.", "Energies are from the Fermi level, and states are counted down to −12 eV, or −17 for La 5d, Zn 3d, Ga 4s and Ga 4p. A shell may have gaps between its marks, so its centre is a mean and needn't be a level. Weight in a distant band can pull a mark far out, and the centre too.", "Densities of states are of both spins, and are converged to about 5%, except beside narrow peaks and in dips. Those at the Fermi level are averaged over about 0.1 eV, so beside a steep edge they take in its tail.", "The rest of the states lies in shells that aren't named, such as most elements' outer s, or in no orbital, as between the atoms. Most metals' empty p shells aren't projected on, so their neighbours' counts and shares take in part of that weight.", "The d shell of La is wide enough to take in part of the neighbours' states, so its weight in the filled states and at the Fermi level can be too high.", "The f shell of La is empty in the free atom, so its count is mixed in from other states, and its weight in the filled states and at the Fermi level depends much on the projection.", "These states are calculated without spin–orbit coupling, which would split Pt 5d."], "values": {"filled_shells": {"La 5d": {"electrons_per_atom": 2.1, "centre_eV": -2.88, "lower_mark_eV": -7.0, "upper_mark_eV": -0.3}, "La 4f": {"electrons_per_atom": 0.2, "centre_eV": -2.13, "lower_mark_eV": -4.9, "upper_mark_eV": -0.2}, "Pt 5d": {"electrons_per_atom": 9.0, "centre_eV": -3.64, "lower_mark_eV": -5.4, "upper_mark_eV": -2.3}, "Zn 3d": {"electrons_per_atom": 10.0, "centre_eV": -7.42, "lower_mark_eV": -7.6, "upper_mark_eV": -6.8}, "Ga 4s": {"electrons_per_atom": 1.2, "centre_eV": -6.93, "lower_mark_eV": -8.9, "upper_mark_eV": -1.6}, "Ga 4p": {"electrons_per_atom": 2.2, "centre_eV": -3.35, "lower_mark_eV": -6.2, "upper_mark_eV": -0.5}}, "states_at_the_fermi_level_per_eV_per_atom": 0.76, "mean_states_per_eV_per_atom_in_ranges_from_the_fermi_level": {"−1.5 to 0 eV": 0.41, "−0.3 to 0 eV": 0.56, "0 to 0.3 eV": 0.76, "0 to 1.5 eV": 0.54}, "shares_at_the_fermi_level_percent": {"La 5d": 28, "Ga 4p": 27, "Pt 5d": 25, "La 4f": 3, "Ga 4s": 2, "the rest": 14}, "states_at_the_fermi_level_per_eV_per_atom_of_its_element": {"La 5d": 1.05, "La 4f": 0.13, "Pt 5d": 0.48, "Zn 3d": 0.016, "Ga 4s": 0.058, "Ga 4p": 0.68}}, "structure": {"cell": {"a": 4.26, "c": 10.694}, "sites": [["La", "2g", 0, 0.5, 0.2538], ["Pt", "1a", 0, 0, 0], ["Pt", "1b", 0.5, 0.5, 0], ["Pt", "2g", 0, 0.5, 0.6358], ["Zn", "1c", 0.5, 0.5, 0.5], ["Ga", "1d", 0, 0, 0.5], ["Ga", "2g", 0, 0.5, 0.8716]], "relaxed_in": "r²SCAN", "starting_structure": "a calculated one from the Alexandria database"}, "ground_state": {"method": "r²SCAN", "program": "our DFT code", "energy_above_hull_meV_per_atom": 3, "magnetic_order": "none"}, "notes_on_the_results": {"notes": ["Within 1.5 eV of the Fermi level the density of states, per eV and atom and averaged over about 0.1 eV, is highest (0.79) at +0.10 eV. It stays above half of that from −0.62 to +1.18 eV. Within 1.5 eV of the Fermi level it is lowest (0.22) at −1.45 eV."]}, "run_times": {"this_property": ["Our DFT code, r²SCAN single point with density of states (10 atoms, 256 k-points, 1,536-point k-mesh for the density of states): 34 s on 16 vCPUs (AMD EPYC)."]}}